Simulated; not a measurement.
{"formula": "FeTi5N6", "space_group": "C2/m", "property": "band gap", "method": {"name": "HSE06, without phonons or spin–orbit coupling", "program": "dft", "known_error": "In our tests HSE06 left no gap in two magnets that are measured to have one of about 1 eV or more."}, "notes": ["The calculation keeps the crystal's symmetry, so it could miss a gap that needs orbitals or charges to order, or atoms to pair.", "The remaining notes are on the crystal's structure and ground state.", "r²SCAN can give a metal moments that are too large, or that the real one lacks, and can choose the wrong order."], "caution": "Some of these results are doubtful; see the notes after them.", "structure": {"cell": {"a": 5.184, "b": 8.972, "c": 5.185, "beta": 109.52}, "sites": [["Fe", "2a", 0, 0, 0], ["Ti", "2d", 0, 0.5, 0.5], ["Ti", "4g", 0, 0.3348, 0], ["Ti", "4h", 0, 0.1621, 0.5], ["N", "4i", 0.2547, 0, 0.7479], ["N", "8j", 0.2457, 0.3305, 0.7453]], "relaxed_in": "r²SCAN", "starting_structure": "a calculated one from the Alexandria database"}, "values": {"band_gap_eV": 0.0}, "ground_state": {"method": "r²SCAN", "program": "dft", "energy_above_hull_meV_per_atom": 34, "band_gap_eV": 0.0, "magnetic_order": "ferromagnetic", "kind_of_order_is_decided_in_this_method": false}, "notes_on_the_results": {"notes": ["Neither spin has a gap at the Fermi level in HSE06.", "HSE06's state is the lower of two that were found with the d or f orbitals filled differently, by 1 meV per atom.", "The remaining notes are on the crystal's structure and ground state.", "The magnetic order is undecided, since the lowest states are too close to rank with confidence."]}, "run_times": {"this_property": ["HSE06 single point with band energies, 2 runs (12 atoms, 135 k-points, bands at 14 k-points, spin-polarised): 70 s to 1.9 min each on 16 vCPUs (AMD EPYC).", "PBEsol+U single point, 2 runs (12 atoms, 3×3×3 k-mesh, spin-polarised): 9 to 26 s each on 4 vCPUs (AMD EPYC).", "PBEsol+U search for the lowest filling of the orbitals (12 atoms, 3×3×3 k-mesh, spin-polarised, light settings): 4.6 min on 4 vCPUs (AMD EPYC).", "Together these used 69 vCPU-minutes."]}}